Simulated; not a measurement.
{"material": "amorphous Y₀.₇Mg₀.₃O₁.₃₅ on GaN", "family": "amorphous insulators on GaN and silicon carbide", "design": {"channel": "GaN", "host": "Y", "guest": "Mg", "share": 0.3, "nitrogen": 0}, "what": "one periodic stack of partly crystallised Y₀.₇Mg₀.₃O₁.₃₅ and GaN(0001), with two interfaces", "formula": "Ga120Mg14Y32H18N120O71", "method": "Quenched from the melt with the learned potential PET-MAD, and partly relaxed in r²SCAN with the channel's inner planes held. The barriers use this stack's line-up, HSE06 edges for the channel, and dielectric-dependent PBE0 edges for the vibrating glass. The channel is two mirrored halves, whose backs are capped with hydrogen and face each other across a gap.", "check_against_measurements": {"summary": "Barriers for holes were compared with 18 photoemission values from three groups, mostly of simple oxides on GaN. A change of insulator within one group's values was 0.63 eV off, against 1.03 eV for predicting no change, but among the metal oxides alone it was hardly better than predicting no change. Barriers for electrons failed the same check (1.6 eV off, no better than no change), and oxynitrides, the interface's own dipole and the other properties are unchecked.", "properties": {"barrier for holes": {"bar": "missed, with an error in a change of 0.63 eV, where 0.5 was allowed and predicting no change gives 1.03", "least_change_taken_as_resolved": "0.65 eV"}}, "failed": {"barrier for electrons": "an error in a change of 1.63 eV, against a bar of 0.50 and 1.60 for predicting no change"}}, "known_limit": "Against 12 measured cases on GaN and SiC, ten of this method's conduction edges were within about 0.8 eV, as often high as low. MgO's was about 3 eV too low, and that of an oxide of Al and Ti 1.5 eV too high. So a change in the barrier for electrons between insulators was no better than predicting none.", "caveats": ["By our own rule, a cell is partly crystallised if its cations' strongest Bragg peak is over half a perfect crystal's. Glassy ones have 0.15 to 0.4 of it, and some lie between.", "The hybrid's gaps of these glasses can miss those of real films by about 2 eV either way. Silica's is 9.9 eV against a measured 8.9 (Afanas'ev and Stesmans, 2000), and MgO's barriers on GaN are 2.3 eV for holes and 0.1 for electrons, against a measured 1.2 and 2.8 (Supardan and colleagues, 2019)."], "quench_ps": 13.8, "partly_crystallised": true, "strongest_bragg_peak_of_the_cations": 0.539, "barriers_ev": {"electrons": 1.519, "holes": 0.968}, "r2scan_gap_at_one_k_point_ev": 2.4, "largest_force_left_ev_angstrom": 0.044, "structure_from_learned_potential": {"lattice_angstrom": [[9.567, 5.524, 0.0], [-9.567, 5.524, 0.0], [0.0, 0.0, 46.047]], "sites_fractional": [["Ga", 0.009, 0.5059, 0.6111], ["Ga", 0.1746, 0.839, 0.6102], ["Ga", 0.0011, 0.9954, 0.6084], ["Ga", 0.1764, 0.3375, 0.6084], ["Ga", 0.3359, 0.6684, 0.6101], ["Ga", 0.338, 0.1662, 0.6118], ["Ga", 0.5074, 0.5056, 0.6119], ["Ga", 0.6695, 0.8354, 0.6097], ["Ga", 0.5066, 0.0043, 0.6068], ["Ga", 0.6695, 0.3341, 0.6016], ["Ga", 0.8385, 0.67, 0.6098], ["Ga", 0.8413, 0.1725, 0.6077], ["N", 0.1704, 0.6704, 0.5957], ["N", 0.3382, 0.0042, 0.595], ["N", 0.1715, 0.1663, 0.5962], ["N", 0.3424, 0.504, 0.5956], ["N", 0.5023, 0.8338, 0.5952], ["N", 0.5023, 0.3358, 0.5961], ["N", 0.6712, 0.669, 0.5959], ["N", 0.8358, 0.0022, 0.5949], ["N", 0.6753, 0.1717, 0.5931], ["N", 0.8392, 0.5014, 0.596], ["N", 0.0055, 0.8318, 0.5949], ["N", 0.0091, 0.3404, 0.5955], ["Ga", 0.1675, 0.6676, 0.5534], ["Ga", 0.333, 0.0005, 0.553], ["Ga", 0.1673, 0.1663, 0.5534], ["Ga", 0.3349, 0.501, 0.5533], ["Ga", 0.5001, 0.8324, 0.553], ["Ga", 0.4977, 0.3336, 0.5527], ["Ga", 0.6668, 0.6668, 0.5535], ["Ga", 0.8333, 0.9996, 0.5528], ["Ga", 0.6677, 0.1658, 0.5511], ["Ga", 0.8364, 0.5023, 0.5525], ["Ga", 0.0011, 0.8332, 0.5529], ["Ga", 0.0015, 0.3349, 0.553], ["N", 0.0, 0.5, 0.539], ["N", 0.1667, 0.8333, 0.539], ["N", 0.0, 0.0, 0.539], ["N", 0.1667, 0.3333, 0.539], ["N", 0.3333, 0.6667, 0.539], ["N", 0.3333, 0.1667, 0.539], ["N", 0.5, 0.5, 0.539], ["N", 0.6667, 0.8333, 0.539], ["N", 0.5, 0.0, 0.539], ["N", 0.6667, 0.3333, 0.539], ["N", 0.8333, 0.6667, 0.539], ["N", 0.8333, 0.1667, 0.539], ["Ga", 0.0, 0.5, 0.4965], ["Ga", 0.1667, 0.8333, 0.4965], ["Ga", 0.0, 0.0, 0.4965], ["Ga", 0.1667, 0.3333, 0.4965], ["Ga", 0.3333, 0.6667, 0.4965], ["Ga", 0.3333, 0.1667, 0.4965], ["Ga", 0.5, 0.5, 0.4965], ["Ga", 0.6667, 0.8333, 0.4965], ["Ga", 0.5, 0.0, 0.4965], ["Ga", 0.6667, 0.3333, 0.4965], ["Ga", 0.8333, 0.6667, 0.4965], ["Ga", 0.8333, 0.1667, 0.4965], ["N", 0.1667, 0.6667, 0.4826], ["N", 0.3333, 1.0, 0.4826], ["N", 0.1667, 0.1667, 0.4826], ["N", 0.3333, 0.5, 0.4826], ["N", 0.5, 0.8333, 0.4826], ["N", 0.5, 0.3333, 0.4826], ["N", 0.6667, 0.6667, 0.4826], ["N", 0.8333, 1.0, 0.4826], ["N", 0.6667, 0.1667, 0.4826], ["N", 0.8333, 0.5, 0.4826], ["N", 0.0, 0.8333, 0.4826], ["N", 1.0, 0.3333, 0.4826], ["Ga", 0.1667, 0.6667, 0.4401], ["Ga", 0.3333, 1.0, 0.4401], ["Ga", 0.1667, 0.1667, 0.4401], ["Ga", 0.3333, 0.5, 0.4401], ["Ga", 0.5, 0.8333, 0.4401], ["Ga", 0.5, 0.3333, 0.4401], ["Ga", 0.6667, 0.6667, 0.4401], ["Ga", 0.8333, 1.0, 0.4401], ["Ga", 0.6667, 0.1667, 0.4401], ["Ga", 0.8333, 0.5, 0.4401], ["Ga", 0.0, 0.8333, 0.4401], ["Ga", 1.0, 0.3333, 0.4401], ["N", 0.0, 0.5, 0.4262], ["N", 0.1667, 0.8333, 0.4262], ["N", 0.0, 0.0, 0.4262], ["N", 0.1667, 0.3333, 0.4262], ["N", 0.3333, 0.6667, 0.4262], ["N", 0.3333, 0.1667, 0.4262], ["N", 0.5, 0.5, 0.4262], ["N", 0.6667, 0.8333, 0.4262], ["N", 0.5, 0.0, 0.4262], ["N", 0.6667, 0.3333, 0.4262], ["N", 0.8333, 0.6667, 0.4262], ["N", 0.8333, 0.1667, 0.4262], ["Ga", 0.0, 0.5, 0.3837], ["Ga", 0.1667, 0.8333, 0.3837], ["Ga", 0.0, 0.0, 0.3837], ["Ga", 0.1667, 0.3333, 0.3837], ["Ga", 0.3333, 0.6667, 0.3837], ["Ga", 0.3333, 0.1667, 0.3837], ["Ga", 0.5, 0.5, 0.3837], ["Ga", 0.6667, 0.8333, 0.3837], ["Ga", 0.5, 0.0, 0.3837], ["Ga", 0.6667, 0.3333, 0.3837], ["Ga", 0.8333, 0.6667, 0.3837], ["Ga", 0.8333, 0.1667, 0.3837], ["N", 0.1667, 0.6667, 0.3698], ["N", 0.3333, 1.0, 0.3698], ["N", 0.1667, 0.1667, 0.3698], ["N", 0.3333, 0.5, 0.3698], ["N", 0.5, 0.8333, 0.3698], ["N", 0.5, 0.3333, 0.3698], ["N", 0.6667, 0.6667, 0.3698], ["N", 0.8333, 1.0, 0.3698], ["N", 0.6667, 0.1667, 0.3698], ["N", 0.8333, 0.5, 0.3698], ["N", 0.0, 0.8333, 0.3698], ["N", 1.0, 0.3333, 0.3698], ["H", 0.3333, 1.0, 0.3477], ["H", 0.1667, 0.1667, 0.3477], ["H", 0.3333, 0.5, 0.3477], ["H", 0.5, 0.8333, 0.3477], ["H", 0.6667, 0.6667, 0.3477], ["H", 0.6667, 0.1667, 0.3477], ["H", 0.8333, 0.5, 0.3477], ["H", 0.0, 0.8333, 0.3477], ["H", 1.0, 0.3333, 0.3477], ["Ga", 0.9988, 0.4958, 0.9996], ["Ga", 0.1692, 0.8316, 0.9985], ["Ga", 0.999, 0.9984, 0.0082], ["Ga", 0.1605, 0.3323, 0.9996], ["Ga", 0.3448, 0.6742, 0.9994], ["Ga", 0.3317, 0.1656, 0.9991], ["Ga", 0.4977, 0.5001, 0.002], ["Ga", 0.6697, 0.8289, 0.002], ["Ga", 0.4964, 0.0016, 0.0016], ["Ga", 0.6649, 0.3294, 0.9986], ["Ga", 0.8315, 0.6619, 0.9972], ["Ga", 0.8265, 0.1605, 0.9966], ["N", 0.1686, 0.6647, 0.0129], ["N", 0.3278, 0.9991, 0.0143], ["N", 0.1663, 0.1671, 0.0141], ["N", 0.328, 0.4989, 0.0141], ["N", 0.5066, 0.8385, 0.0151], ["N", 0.4987, 0.3312, 0.0135], ["N", 0.6696, 0.6626, 0.0148], ["N", 0.8335, 0.0007, 0.0147], ["N", 0.6673, 0.1663, 0.0139], ["N", 0.8326, 0.4985, 0.0128], ["N", 0.9982, 0.8289, 0.0126], ["N", 0.9924, 0.3265, 0.0131], ["Ga", 0.1672, 0.6661, 0.0556], ["Ga", 0.3324, 0.9999, 0.0564], ["Ga", 0.1691, 0.169, 0.0571], ["Ga", 0.3323, 0.5004, 0.0563], ["Ga", 0.5003, 0.8338, 0.0569], ["Ga", 0.5005, 0.3329, 0.056], ["Ga", 0.6677, 0.6659, 0.0567], ["Ga", 0.8315, 0.001, 0.0573], ["Ga", 0.6676, 0.1673, 0.056], ["Ga", 0.833, 0.4995, 0.0556], ["Ga", 0.9996, 0.8301, 0.0566], ["Ga", 0.9983, 0.332, 0.0557], ["N", 0.0, 0.5, 0.0703], ["N", 0.1667, 0.8333, 0.0703], ["N", 0.0, 0.0, 0.0703], ["N", 0.1667, 0.3333, 0.0703], ["N", 0.3333, 0.6667, 0.0703], ["N", 0.3333, 0.1667, 0.0703], ["N", 0.5, 0.5, 0.0703], ["N", 0.6667, 0.8333, 0.0703], ["N", 0.5, 0.0, 0.0703], ["N", 0.6667, 0.3333, 0.0703], ["N", 0.8333, 0.6667, 0.0703], ["N", 0.8333, 0.1667, 0.0703], ["Ga", 0.0, 0.5, 0.1128], ["Ga", 0.1667, 0.8333, 0.1128], ["Ga", 0.0, 0.0, 0.1128], ["Ga", 0.1667, 0.3333, 0.1128], ["Ga", 0.3333, 0.6667, 0.1128], ["Ga", 0.3333, 0.1667, 0.1128], ["Ga", 0.5, 0.5, 0.1128], ["Ga", 0.6667, 0.8333, 0.1128], ["Ga", 0.5, 0.0, 0.1128], ["Ga", 0.6667, 0.3333, 0.1128], ["Ga", 0.8333, 0.6667, 0.1128], ["Ga", 0.8333, 0.1667, 0.1128], ["N", 0.1667, 0.6667, 0.1267], ["N", 0.3333, 1.0, 0.1267], ["N", 0.1667, 0.1667, 0.1267], ["N", 0.3333, 0.5, 0.1267], ["N", 0.5, 0.8333, 0.1267], ["N", 0.5, 0.3333, 0.1267], ["N", 0.6667, 0.6667, 0.1267], ["N", 0.8333, 1.0, 0.1267], ["N", 0.6667, 0.1667, 0.1267], ["N", 0.8333, 0.5, 0.1267], ["N", 0.0, 0.8333, 0.1267], ["N", 1.0, 0.3333, 0.1267], ["Ga", 0.1667, 0.6667, 0.1692], ["Ga", 0.3333, 1.0, 0.1692], ["Ga", 0.1667, 0.1667, 0.1692], ["Ga", 0.3333, 0.5, 0.1692], ["Ga", 0.5, 0.8333, 0.1692], ["Ga", 0.5, 0.3333, 0.1692], ["Ga", 0.6667, 0.6667, 0.1692], ["Ga", 0.8333, 1.0, 0.1692], ["Ga", 0.6667, 0.1667, 0.1692], ["Ga", 0.8333, 0.5, 0.1692], ["Ga", 0.0, 0.8333, 0.1692], ["Ga", 1.0, 0.3333, 0.1692], ["N", 0.0, 0.5, 0.1831], ["N", 0.1667, 0.8333, 0.1831], ["N", 0.0, 0.0, 0.1831], ["N", 0.1667, 0.3333, 0.1831], ["N", 0.3333, 0.6667, 0.1831], ["N", 0.3333, 0.1667, 0.1831], ["N", 0.5, 0.5, 0.1831], ["N", 0.6667, 0.8333, 0.1831], ["N", 0.5, 0.0, 0.1831], ["N", 0.6667, 0.3333, 0.1831], ["N", 0.8333, 0.6667, 0.1831], ["N", 0.8333, 0.1667, 0.1831], ["Ga", 0.0, 0.5, 0.2256], ["Ga", 0.1667, 0.8333, 0.2256], ["Ga", 0.0, 0.0, 0.2256], ["Ga", 0.1667, 0.3333, 0.2256], ["Ga", 0.3333, 0.6667, 0.2256], ["Ga", 0.3333, 0.1667, 0.2256], ["Ga", 0.5, 0.5, 0.2256], ["Ga", 0.6667, 0.8333, 0.2256], ["Ga", 0.5, 0.0, 0.2256], ["Ga", 0.6667, 0.3333, 0.2256], ["Ga", 0.8333, 0.6667, 0.2256], ["Ga", 0.8333, 0.1667, 0.2256], ["N", 0.1667, 0.6667, 0.2395], ["N", 0.3333, 1.0, 0.2395], ["N", 0.1667, 0.1667, 0.2395], ["N", 0.3333, 0.5, 0.2395], ["N", 0.5, 0.8333, 0.2395], ["N", 0.5, 0.3333, 0.2395], ["N", 0.6667, 0.6667, 0.2395], ["N", 0.8333, 1.0, 0.2395], ["N", 0.6667, 0.1667, 0.2395], ["N", 0.8333, 0.5, 0.2395], ["N", 0.0, 0.8333, 0.2395], ["N", 1.0, 0.3333, 0.2395], ["H", 0.3333, 1.0, 0.2617], ["H", 0.1667, 0.1667, 0.2617], ["H", 0.3333, 0.5, 0.2617], ["H", 0.5, 0.8333, 0.2617], ["H", 0.6667, 0.6667, 0.2617], ["H", 0.6667, 0.1667, 0.2617], ["H", 0.8333, 0.5, 0.2617], ["H", 0.0, 0.8333, 0.2617], ["H", 1.0, 0.3333, 0.2617], ["Y", 0.6018, 0.9361, 0.8286], ["O", 0.7787, 0.5164, 0.7465], ["O", 0.5416, 0.4122, 0.9146], ["O", 0.8323, 0.0176, 0.6959], ["Mg", 0.4403, 0.6897, 0.8789], ["Y", 0.9635, 0.1953, 0.7345], ["O", 0.0125, 0.421, 0.7625], ["O", 0.4156, 0.2719, 0.8482], ["Y", 0.4562, 0.5154, 0.8106], ["O", 0.3564, 0.1719, 0.6519], ["O", 0.3829, 0.7239, 0.9607], ["O", 0.2912, 0.0323, 0.7755], ["O", 0.4465, 0.74, 0.7416], ["O", 0.8477, 0.1855, 0.6477], ["Mg", 0.6265, 0.4516, 0.7762], ["O", 0.6022, 0.7853, 0.9051], ["O", 0.021, 0.3445, 0.6978], ["O", 0.6405, 0.6891, 0.7038], ["O", 0.1987, 0.8568, 0.6504], ["Y", 0.832, 0.4752, 0.9325], ["O", 0.1059, 0.5023, 0.8381], ["O", 0.4876, 0.0191, 0.9624], ["O", 0.5335, 0.9329, 0.6957], ["O", 0.6595, 0.5068, 0.8192], ["Y", 0.1812, 0.4045, 0.872], ["O", 0.418, 0.0939, 0.7214], ["O", 0.1191, 0.222, 0.7661], ["Mg", 0.8779, 0.3436, 0.6724], ["O", 0.7457, 0.1587, 0.7374], ["Mg", 0.6865, 0.02, 0.6653], ["Y", 0.746, 0.1928, 0.8752], ["O", 0.5796, 0.1158, 0.8426], ["O", 0.1633, 0.1833, 0.7066], ["O", 0.7798, 0.0119, 0.8614], ["Y", 0.4599, 0.1766, 0.811], ["O", 0.6407, 0.2747, 0.779], ["Y", 0.6427, 0.2816, 0.729], ["Y", 0.5913, 0.9232, 0.9404], ["O", 0.6215, 0.7579, 0.8149], ["O", 0.2727, 0.5796, 0.9027], ["O", 0.6658, 0.8395, 0.6499], ["O", 0.2855, 0.9918, 0.8374], ["O", 0.8312, 0.6507, 0.9558], ["Y", 0.0488, 0.705, 0.6789], ["Mg", 0.4034, 0.9795, 0.8688], ["Mg", 0.1751, 0.4867, 0.671], ["O", 0.1908, 0.2468, 0.9003], ["O", 0.9619, 0.3103, 0.8945], ["Mg", 0.4891, 0.5591, 0.7309], ["O", 0.0013, 0.9451, 0.8358], ["O", 0.3207, 0.6529, 0.6495], ["O", 0.189, 0.3402, 0.6486], ["O", 0.421, 0.3313, 0.7836], ["O", 0.9062, 0.7517, 0.7011], ["O", 0.0344, 0.668, 0.9069], ["Y", 0.8077, 0.7313, 0.8256], ["Y", 0.9778, 0.5631, 0.8648], ["Y", 0.9454, 0.5687, 0.7793], ["Y", 0.2205, 0.5744, 0.7419], ["Y", 0.3872, 0.0089, 0.6754], ["O", 0.9822, 0.9731, 0.6475], ["Y", 0.808, 0.7509, 0.7425], ["O", 0.7711, 0.4081, 0.882], ["O", 0.7271, 0.3633, 0.686], ["Y", 0.9851, 0.1774, 0.9275], ["O", 0.2904, 0.5416, 0.7906], ["O", 0.8421, 0.6655, 0.6493], ["Y", 0.3666, 0.9042, 0.7498], ["O", 0.5417, 0.0401, 0.6448], ["O", 0.9998, 0.4894, 0.9592], ["Y", 0.4809, 0.7224, 0.6817], ["Mg", 0.6763, 0.9628, 0.7245], ["O", 0.322, 0.5151, 0.7039], ["Y", 0.6515, 0.6533, 0.9347], ["Mg", 0.7177, 0.1489, 0.7797], ["Y", 0.2914, 0.1978, 0.7478], ["O", 0.1884, 0.7299, 0.7809], ["O", 0.9459, 0.9647, 0.9134], ["Mg", 0.7897, 0.8705, 0.8855], ["O", 0.3985, 0.8021, 0.8501], ["O", 0.4201, 0.5259, 0.8579], ["Mg", 0.2602, 0.6701, 0.8171], ["O", 0.6652, 0.3211, 0.9584], ["O", 0.3239, 0.177, 0.959], ["Y", 0.0175, 0.1529, 0.6704], ["O", 0.9303, 0.7666, 0.7801], ["O", 0.1643, 0.8234, 0.9589], ["O", 0.5187, 0.4998, 0.6521], ["O", 0.8055, 0.1187, 0.957], ["Y", 0.3348, 0.3559, 0.9362], ["O", 0.8554, 0.1623, 0.8076], ["O", 0.5706, 0.0599, 0.903], ["Y", 0.693, 0.5388, 0.6827], ["Y", 0.3481, 0.3304, 0.6794], ["Y", 0.1903, 0.6449, 0.9377], ["Mg", 0.5885, 0.7921, 0.7731], ["Y", 0.2097, 0.1159, 0.8629], ["O", 0.4895, 0.3822, 0.7177], ["Y", 0.1281, 0.8843, 0.805], ["O", 0.7634, 0.6857, 0.8733], ["O", 0.9765, 0.6625, 0.826], ["O", 0.2815, 0.0146, 0.8992], ["Y", 0.0828, 0.3391, 0.8001], ["Y", 0.0836, 0.8782, 0.9226], ["O", 0.5959, 0.6128, 0.7664], ["Mg", 0.8279, 0.8405, 0.6729], ["O", 0.1234, 0.2397, 0.8384], ["O", 0.7704, 0.92, 0.7544], ["O", 0.6913, 0.824, 0.963], ["O", 0.4872, 0.5222, 0.9631], ["Mg", 0.9347, 0.0786, 0.8333], ["O", 0.5416, 0.9567, 0.7836], ["O", 0.1433, 0.3109, 0.9598], ["Y", 0.4808, 0.16, 0.9321], ["O", 0.2003, 0.7326, 0.7147], ["O", 0.0171, 0.5138, 0.652], ["Y", 0.5911, 0.455, 0.8683]]}, "structure_after_r2scan": {"lattice_angstrom": [[9.567, 5.524, 0.0], [-9.567, 5.524, 0.0], [0.0, 0.0, 46.047]], "sites_fractional": [["Ga", 0.0057, 0.5046, 0.6109], ["Ga", 0.1717, 0.8378, 0.6103], ["Ga", 0.9977, 0.994, 0.6091], ["Ga", 0.1731, 0.3359, 0.6087], ["Ga", 0.333, 0.667, 0.6104], ["Ga", 0.3347, 0.1654, 0.6118], ["Ga", 0.5046, 0.5039, 0.612], ["Ga", 0.6659, 0.8343, 0.6103], ["Ga", 0.5034, 0.0033, 0.6071], ["Ga", 0.667, 0.3326, 0.6021], ["Ga", 0.835, 0.6683, 0.6102], ["Ga", 0.8381, 0.1712, 0.608], ["N", 0.168, 0.6695, 0.5958], ["N", 0.3355, 0.0033, 0.5951], ["N", 0.168, 0.1648, 0.5963], ["N", 0.3395, 0.5026, 0.5958], ["N", 0.4995, 0.8329, 0.5954], ["N", 0.4999, 0.3346, 0.5961], ["N", 0.6685, 0.6684, 0.5962], ["N", 0.8328, 0.0009, 0.5952], ["N", 0.6723, 0.1699, 0.5933], ["N", 0.8364, 0.5006, 0.596], ["N", 0.0026, 0.8309, 0.5953], ["N", 0.0062, 0.3391, 0.5956], ["Ga", 0.1673, 0.6675, 0.5535], ["Ga", 0.3327, 0.0003, 0.5531], ["Ga", 0.1667, 0.1661, 0.5537], ["Ga", 0.3346, 0.5009, 0.5535], ["Ga", 0.4998, 0.8323, 0.5532], ["Ga", 0.4975, 0.3335, 0.5529], ["Ga", 0.6666, 0.6669, 0.5537], ["Ga", 0.8329, 0.9994, 0.5531], ["Ga", 0.6675, 0.1657, 0.5514], ["Ga", 0.836, 0.5022, 0.5527], ["Ga", 0.0008, 0.8331, 0.5532], ["Ga", 0.0013, 0.3347, 0.5532], ["N", 0.0, 0.5, 0.539], ["N", 0.1667, 0.8333, 0.539], ["N", 0.0, 0.0, 0.539], ["N", 0.1667, 0.3333, 0.539], ["N", 0.3333, 0.6667, 0.539], ["N", 0.3333, 0.1667, 0.539], ["N", 0.5, 0.5, 0.539], ["N", 0.6667, 0.8333, 0.539], ["N", 0.5, 0.0, 0.539], ["N", 0.6667, 0.3333, 0.539], ["N", 0.8333, 0.6667, 0.539], ["N", 0.8333, 0.1667, 0.539], ["Ga", 0.0, 0.5, 0.4965], ["Ga", 0.1667, 0.8333, 0.4965], ["Ga", 0.0, 0.0, 0.4965], ["Ga", 0.1667, 0.3333, 0.4965], ["Ga", 0.3333, 0.6667, 0.4965], ["Ga", 0.3333, 0.1667, 0.4965], ["Ga", 0.5, 0.5, 0.4965], ["Ga", 0.6667, 0.8333, 0.4965], ["Ga", 0.5, 0.0, 0.4965], ["Ga", 0.6667, 0.3333, 0.4965], ["Ga", 0.8333, 0.6667, 0.4965], ["Ga", 0.8333, 0.1667, 0.4965], ["N", 0.1667, 0.6667, 0.4826], ["N", 0.3333, 1.0, 0.4826], ["N", 0.1667, 0.1667, 0.4826], ["N", 0.3333, 0.5, 0.4826], ["N", 0.5, 0.8333, 0.4826], ["N", 0.5, 0.3333, 0.4826], ["N", 0.6667, 0.6667, 0.4826], ["N", 0.8333, 1.0, 0.4826], ["N", 0.6667, 0.1667, 0.4826], ["N", 0.8333, 0.5, 0.4826], ["N", 0.0, 0.8333, 0.4826], ["N", 1.0, 0.3333, 0.4826], ["Ga", 0.1667, 0.6667, 0.4401], ["Ga", 0.3333, 1.0, 0.4401], ["Ga", 0.1667, 0.1667, 0.4401], ["Ga", 0.3333, 0.5, 0.4401], ["Ga", 0.5, 0.8333, 0.4401], ["Ga", 0.5, 0.3333, 0.4401], ["Ga", 0.6667, 0.6667, 0.4401], ["Ga", 0.8333, 1.0, 0.4401], ["Ga", 0.6667, 0.1667, 0.4401], ["Ga", 0.8333, 0.5, 0.4401], ["Ga", 0.0, 0.8333, 0.4401], ["Ga", 1.0, 0.3333, 0.4401], ["N", 0.0, 0.5, 0.4262], ["N", 0.1667, 0.8333, 0.4262], ["N", 0.0, 0.0, 0.4262], ["N", 0.1667, 0.3333, 0.4262], ["N", 0.3333, 0.6667, 0.4262], ["N", 0.3333, 0.1667, 0.4262], ["N", 0.5, 0.5, 0.4262], ["N", 0.6667, 0.8333, 0.4262], ["N", 0.5, 0.0, 0.4262], ["N", 0.6667, 0.3333, 0.4262], ["N", 0.8333, 0.6667, 0.4262], ["N", 0.8333, 0.1667, 0.4262], ["Ga", 0.0, 0.5, 0.3837], ["Ga", 0.1667, 0.8333, 0.3837], ["Ga", 0.0, 0.0, 0.3837], ["Ga", 0.1667, 0.3333, 0.3837], ["Ga", 0.3333, 0.6667, 0.3837], ["Ga", 0.3333, 0.1667, 0.3837], ["Ga", 0.5, 0.5, 0.3837], ["Ga", 0.6667, 0.8333, 0.3837], ["Ga", 0.5, 0.0, 0.3837], ["Ga", 0.6667, 0.3333, 0.3837], ["Ga", 0.8333, 0.6667, 0.3837], ["Ga", 0.8333, 0.1667, 0.3837], ["N", 0.1667, 0.6667, 0.3698], ["N", 0.3333, 1.0, 0.3698], ["N", 0.1667, 0.1667, 0.3698], ["N", 0.3333, 0.5, 0.3698], ["N", 0.5, 0.8333, 0.3698], ["N", 0.5, 0.3333, 0.3698], ["N", 0.6667, 0.6667, 0.3698], ["N", 0.8333, 1.0, 0.3698], ["N", 0.6667, 0.1667, 0.3698], ["N", 0.8333, 0.5, 0.3698], ["N", 0.0, 0.8333, 0.3698], ["N", 1.0, 0.3333, 0.3698], ["H", 0.3333, 1.0, 0.3477], ["H", 0.1667, 0.1667, 0.3477], ["H", 0.3333, 0.5, 0.3477], ["H", 0.5, 0.8333, 0.3477], ["H", 0.6667, 0.6667, 0.3477], ["H", 0.6667, 0.1667, 0.3477], ["H", 0.8333, 0.5, 0.3477], ["H", 0.0, 0.8333, 0.3477], ["H", 1.0, 0.3333, 0.3477], ["Ga", 0.9969, 0.4953, 0.9998], ["Ga", 0.1681, 0.8313, 0.9981], ["Ga", 0.9983, 0.9989, 0.0079], ["Ga", 0.1583, 0.3313, 0.9995], ["Ga", 0.3429, 0.6741, 0.9993], ["Ga", 0.3299, 0.1674, 0.9985], ["Ga", 0.496, 0.4997, 0.0017], ["Ga", 0.6687, 0.8294, 0.0017], ["Ga", 0.4946, 0.0025, 0.0014], ["Ga", 0.6623, 0.3289, 0.9987], ["Ga", 0.8301, 0.6613, 0.997], ["Ga", 0.8247, 0.1604, 0.9968], ["N", 0.1672, 0.6646, 0.013], ["N", 0.3259, 0.9999, 0.014], ["N", 0.1652, 0.1676, 0.0143], ["N", 0.3264, 0.499, 0.014], ["N", 0.5053, 0.8389, 0.0148], ["N", 0.4973, 0.3314, 0.0136], ["N", 0.6686, 0.6629, 0.0146], ["N", 0.8325, 0.0006, 0.0147], ["N", 0.6656, 0.1665, 0.014], ["N", 0.8308, 0.4981, 0.0128], ["N", 0.9972, 0.829, 0.0124], ["N", 0.9908, 0.3263, 0.0134], ["Ga", 0.1671, 0.6661, 0.0555], ["Ga", 0.3321, 0.0001, 0.0561], ["Ga", 0.169, 0.1691, 0.057], ["Ga", 0.332, 0.5003, 0.0561], ["Ga", 0.5003, 0.8341, 0.0566], ["Ga", 0.5003, 0.3329, 0.0559], ["Ga", 0.6675, 0.6659, 0.0565], ["Ga", 0.8314, 0.001, 0.0571], ["Ga", 0.6673, 0.1672, 0.0559], ["Ga", 0.8325, 0.4994, 0.0555], ["Ga", 0.9995, 0.83, 0.0563], ["Ga", 0.9982, 0.332, 0.0557], ["N", 0.0, 0.5, 0.0703], ["N", 0.1667, 0.8333, 0.0703], ["N", 0.0, 0.0, 0.0703], ["N", 0.1667, 0.3333, 0.0703], ["N", 0.3333, 0.6667, 0.0703], ["N", 0.3333, 0.1667, 0.0703], ["N", 0.5, 0.5, 0.0703], ["N", 0.6667, 0.8333, 0.0703], ["N", 0.5, 0.0, 0.0703], ["N", 0.6667, 0.3333, 0.0703], ["N", 0.8333, 0.6667, 0.0703], ["N", 0.8333, 0.1667, 0.0703], ["Ga", 0.0, 0.5, 0.1128], ["Ga", 0.1667, 0.8333, 0.1128], ["Ga", 0.0, 0.0, 0.1128], ["Ga", 0.1667, 0.3333, 0.1128], ["Ga", 0.3333, 0.6667, 0.1128], ["Ga", 0.3333, 0.1667, 0.1128], ["Ga", 0.5, 0.5, 0.1128], ["Ga", 0.6667, 0.8333, 0.1128], ["Ga", 0.5, 0.0, 0.1128], ["Ga", 0.6667, 0.3333, 0.1128], ["Ga", 0.8333, 0.6667, 0.1128], ["Ga", 0.8333, 0.1667, 0.1128], ["N", 0.1667, 0.6667, 0.1267], ["N", 0.3333, 1.0, 0.1267], ["N", 0.1667, 0.1667, 0.1267], ["N", 0.3333, 0.5, 0.1267], ["N", 0.5, 0.8333, 0.1267], ["N", 0.5, 0.3333, 0.1267], ["N", 0.6667, 0.6667, 0.1267], ["N", 0.8333, 1.0, 0.1267], ["N", 0.6667, 0.1667, 0.1267], ["N", 0.8333, 0.5, 0.1267], ["N", 0.0, 0.8333, 0.1267], ["N", 1.0, 0.3333, 0.1267], ["Ga", 0.1667, 0.6667, 0.1692], ["Ga", 0.3333, 1.0, 0.1692], ["Ga", 0.1667, 0.1667, 0.1692], ["Ga", 0.3333, 0.5, 0.1692], ["Ga", 0.5, 0.8333, 0.1692], ["Ga", 0.5, 0.3333, 0.1692], ["Ga", 0.6667, 0.6667, 0.1692], ["Ga", 0.8333, 1.0, 0.1692], ["Ga", 0.6667, 0.1667, 0.1692], ["Ga", 0.8333, 0.5, 0.1692], ["Ga", 0.0, 0.8333, 0.1692], ["Ga", 1.0, 0.3333, 0.1692], ["N", 0.0, 0.5, 0.1831], ["N", 0.1667, 0.8333, 0.1831], ["N", 0.0, 0.0, 0.1831], ["N", 0.1667, 0.3333, 0.1831], ["N", 0.3333, 0.6667, 0.1831], ["N", 0.3333, 0.1667, 0.1831], ["N", 0.5, 0.5, 0.1831], ["N", 0.6667, 0.8333, 0.1831], ["N", 0.5, 0.0, 0.1831], ["N", 0.6667, 0.3333, 0.1831], ["N", 0.8333, 0.6667, 0.1831], ["N", 0.8333, 0.1667, 0.1831], ["Ga", 0.0, 0.5, 0.2256], ["Ga", 0.1667, 0.8333, 0.2256], ["Ga", 0.0, 0.0, 0.2256], ["Ga", 0.1667, 0.3333, 0.2256], ["Ga", 0.3333, 0.6667, 0.2256], ["Ga", 0.3333, 0.1667, 0.2256], ["Ga", 0.5, 0.5, 0.2256], ["Ga", 0.6667, 0.8333, 0.2256], ["Ga", 0.5, 0.0, 0.2256], ["Ga", 0.6667, 0.3333, 0.2256], ["Ga", 0.8333, 0.6667, 0.2256], ["Ga", 0.8333, 0.1667, 0.2256], ["N", 0.1667, 0.6667, 0.2395], ["N", 0.3333, 1.0, 0.2395], ["N", 0.1667, 0.1667, 0.2395], ["N", 0.3333, 0.5, 0.2395], ["N", 0.5, 0.8333, 0.2395], ["N", 0.5, 0.3333, 0.2395], ["N", 0.6667, 0.6667, 0.2395], ["N", 0.8333, 1.0, 0.2395], ["N", 0.6667, 0.1667, 0.2395], ["N", 0.8333, 0.5, 0.2395], ["N", 0.0, 0.8333, 0.2395], ["N", 1.0, 0.3333, 0.2395], ["H", 0.3333, 1.0, 0.2617], ["H", 0.1667, 0.1667, 0.2617], ["H", 0.3333, 0.5, 0.2617], ["H", 0.5, 0.8333, 0.2617], ["H", 0.6667, 0.6667, 0.2617], ["H", 0.6667, 0.1667, 0.2617], ["H", 0.8333, 0.5, 0.2617], ["H", 0.0, 0.8333, 0.2617], ["H", 1.0, 0.3333, 0.2617], ["Y", 0.5803, 0.9218, 0.8299], ["O", 0.7636, 0.5098, 0.7464], ["O", 0.5334, 0.4144, 0.9147], ["O", 0.8223, 0.0156, 0.6967], ["Mg", 0.4286, 0.6744, 0.8804], ["Y", 0.953, 0.2011, 0.735], ["O", 0.0012, 0.4161, 0.7626], ["O", 0.4031, 0.2581, 0.8499], ["Y", 0.4418, 0.5093, 0.8107], ["O", 0.3485, 0.17, 0.6518], ["O", 0.3752, 0.7236, 0.9607], ["O", 0.2772, 0.0258, 0.7757], ["O", 0.4326, 0.7351, 0.7416], ["O", 0.8402, 0.1838, 0.648], ["Mg", 0.6111, 0.4435, 0.7767], ["O", 0.5933, 0.7801, 0.9051], ["O", 0.0117, 0.3455, 0.6979], ["O", 0.6284, 0.6838, 0.7044], ["O", 0.191, 0.8548, 0.6504], ["Y", 0.8244, 0.4662, 0.9324], ["O", 0.0916, 0.4947, 0.8396], ["O", 0.4819, 0.0197, 0.9623], ["O", 0.5248, 0.9334, 0.6966], ["O", 0.6451, 0.4984, 0.8196], ["Y", 0.1651, 0.3921, 0.8724], ["O", 0.4043, 0.0888, 0.7216], ["O", 0.108, 0.2209, 0.766], ["Mg", 0.8692, 0.343, 0.6721], ["O", 0.7335, 0.1544, 0.7386], ["Mg", 0.6783, 0.0184, 0.6659], ["Y", 0.7324, 0.1835, 0.8751], ["O", 0.5643, 0.1051, 0.8431], ["O", 0.1561, 0.1819, 0.7067], ["O", 0.7651, 0.0031, 0.861], ["Y", 0.4441, 0.1666, 0.8115], ["O", 0.6251, 0.2668, 0.7794], ["Y", 0.6294, 0.2757, 0.7294], ["Y", 0.5828, 0.9204, 0.9404], ["O", 0.605, 0.7486, 0.8156], ["O", 0.2756, 0.5469, 0.9078], ["O", 0.6562, 0.8374, 0.6504], ["O", 0.2691, 0.9801, 0.8375], ["O", 0.828, 0.6473, 0.9557], ["Y", 0.0385, 0.7036, 0.6786], ["Mg", 0.3881, 0.9718, 0.8695], ["Mg", 0.1668, 0.4851, 0.671], ["O", 0.1771, 0.2349, 0.9005], ["O", 0.949, 0.2995, 0.8955], ["Mg", 0.4764, 0.5525, 0.7312], ["O", 0.9847, 0.9364, 0.8355], ["O", 0.3148, 0.6504, 0.6497], ["O", 0.1798, 0.3366, 0.649], ["O", 0.4057, 0.3233, 0.7843], ["O", 0.8966, 0.7496, 0.7016], ["O", 0.0298, 0.6556, 0.9062], ["Y", 0.793, 0.7235, 0.8249], ["Y", 0.9575, 0.554, 0.8641], ["Y", 0.9313, 0.5623, 0.7787], ["Y", 0.2086, 0.5708, 0.7418], ["Y", 0.3782, 0.0079, 0.6756], ["O", 0.9729, 0.9711, 0.648], ["Y", 0.7937, 0.7466, 0.7427], ["O", 0.7566, 0.3975, 0.8829], ["O", 0.7172, 0.3589, 0.6866], ["Y", 0.9775, 0.1681, 0.9279], ["O", 0.2768, 0.5383, 0.7915], ["O", 0.8345, 0.6609, 0.6497], ["Y", 0.3539, 0.8995, 0.7498], ["O", 0.5341, 0.039, 0.6452], ["O", 0.9934, 0.4865, 0.9596], ["Y", 0.47, 0.7217, 0.683], ["Mg", 0.6676, 0.9613, 0.7253], ["O", 0.3119, 0.5114, 0.7039], ["Y", 0.6485, 0.6518, 0.9346], ["Mg", 0.7012, 0.14, 0.7808], ["Y", 0.2786, 0.1922, 0.748], ["O", 0.1738, 0.7235, 0.7807], ["O", 0.9333, 0.9524, 0.9138], ["Mg", 0.7803, 0.8635, 0.8849], ["O", 0.3799, 0.7875, 0.8524], ["O", 0.4053, 0.514, 0.8579], ["Mg", 0.2415, 0.662, 0.8179], ["O", 0.6578, 0.3191, 0.9587], ["O", 0.3201, 0.1853, 0.9589], ["Y", 0.0089, 0.1504, 0.6715], ["O", 0.9137, 0.7587, 0.7803], ["O", 0.1569, 0.816, 0.9586], ["O", 0.5129, 0.4952, 0.6521], ["O", 0.7998, 0.1164, 0.9576], ["Y", 0.3265, 0.37, 0.9343], ["O", 0.8462, 0.1633, 0.8078], ["O", 0.5589, 0.0547, 0.9034], ["Y", 0.6844, 0.5357, 0.6834], ["Y", 0.3401, 0.3286, 0.6795], ["Y", 0.1829, 0.6338, 0.9375], ["Mg", 0.5715, 0.7847, 0.7736], ["Y", 0.1944, 0.1049, 0.8633], ["O", 0.4786, 0.3776, 0.7182], ["Y", 0.1129, 0.8769, 0.8046], ["O", 0.7559, 0.678, 0.8731], ["O", 0.963, 0.6539, 0.8251], ["O", 0.2667, 0.0029, 0.8996], ["Y", 0.071, 0.3341, 0.8005], ["Y", 0.0699, 0.8634, 0.9225], ["O", 0.581, 0.6057, 0.767], ["Mg", 0.8177, 0.8384, 0.6734], ["O", 0.11, 0.2312, 0.8386], ["O", 0.7536, 0.9115, 0.7556], ["O", 0.686, 0.8232, 0.9628], ["O", 0.4842, 0.5224, 0.9632], ["Mg", 0.9197, 0.0712, 0.8327], ["O", 0.5248, 0.9479, 0.7848], ["O", 0.1354, 0.3079, 0.96], ["Y", 0.4687, 0.1591, 0.9322], ["O", 0.1891, 0.7282, 0.7144], ["O", 0.0097, 0.5129, 0.6517], ["Y", 0.5777, 0.4466, 0.8683]]}, "definitions": "The barrier for holes is the channel's valence edge less the insulator's, and that for electrons is the insulator's conduction edge less the channel's. By our own rule, the glass's valence edge passes over one filled level for every 20 anions, which in oxides usually puts it 0.2 to 0.7 eV under the highest, and with nitrogen can put it further. Its conduction edge passes over up to as many empty levels that are spread over fewer than ten atoms.", "run_times": ["r²SCAN and HSE06 on the channel's crystal (4 atoms): 11 s on 16 vCPUs (Intel Xeon).", "melt, quench and vibrations of the glass with PET-MAD, 6 runs (101 atoms): 1,499 to 1,722 s each on 4 vCPUs (AMD EPYC).", "r²SCAN relaxation of the glass in the DFT code, 6 runs (101 atoms): 136 to 743 s each on 16 vCPUs (AMD EPYC, Intel Xeon).", "levels of the glass in the DFT code, once with HSE06 and twice with dielectric-dependent PBE0, 6 runs (101 atoms): 193 to 607 s each on 16 vCPUs (AMD EPYC, Intel Xeon).", "melt and quench of the insulator on the channel with PET-MAD, 10 runs (285 atoms): 674 to 2,874 s each on 16 vCPUs (AMD EPYC, Intel Xeon).", "r²SCAN relaxation of the stack in the DFT code, 10 runs (375 atoms): 309 to 876 s each on 16 vCPUs (AMD EPYC, Intel Xeon)."]}